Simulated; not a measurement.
{"formula": "Mg2HgCdSe4", "space_group": "I-42m", "property": "point defect", "of": {"defect": "Mg vacancy"}, "method": {"name": "r²SCAN+rVV10 supercell at one k-point, searched from several starting structures in PBEsol, corrected for its size, and set against HSE06's band edges", "program": "VASP 6.6.1, with our DFT code for the band edges and the permittivity, and pydefect 0.10.1 for the correction", "known_error": "This sort of defect wasn't checked systematically, but donors' levels deeper than 0.1 eV were 0.4 eV from measured ones on average, and anion vacancies' 0.6 eV, and localised holes were up to 0.8 eV too deep; formation energies were 0.5 eV off for Schottky and Frenkel pairs, nearly all in halides, and a like calculation of neutral oxygen vacancies was 0.8 eV off."}, "notes": ["Charges from +4 to −2 were calculated, in a supercell of 48 atoms whose images lie 11.3 Å apart. There, at one mean-value k-point, away from Γ, VASP relaxed 33 defect structures with PBEsol, and then, with r²SCAN+rVV10, the best at each charge that the defect held. A relaxation stops, often at its first step in the second functional, once it is predicted to gain under 4 meV more in the first or 8 meV in the second, and that gain is counted. One that runs out of steps may have up to 50 meV left. The size correction (after Kumagai and Oba) uses a static permittivity of 9.5 to 10.3 by axis.", "At a charge of 0 or above, the vacancy's holes can bond the anions around it in many ways. So further starting structures brought those anions together, or moved one towards the empty site. The most promising new structures, if any, were also relaxed in r²SCAN+rVV10, and count where it finds them clearly lower. A still lower one isn't ruled out.", "The remaining notes are on the crystal's structure and ground state.", "The gap in r²SCAN+rVV10 is typically 20 to 30% too narrow, by our tests.", "With spin–orbit coupling a gap in r²SCAN+rVV10 is usually too narrow, so it needn't be nearer the real one than the gap without."], "caution": "Some of these results are doubtful; see the notes after them.", "values": {"host_band_gap_eV": 1.98, "stable_charges": [2, 0, -1, -2], "further_charges_may_be_stable": true, "transition_levels": [{"charges": "+2/0", "above_valence_band_eV": 0.53, "below_conduction_band_eV": 1.45}, {"charges": "0/-1", "above_valence_band_eV": null, "below_conduction_band_eV": null}, {"charges": "-1/-2", "above_valence_band_eV": 1.15, "below_conduction_band_eV": 0.83, "kind": "hole localised at the defect"}], "formation_energy_with_fermi_level_at_valence_band_top_eV": {"+4": 1.43, "+3": 1.14, "+2": 1.13, "0": 2.19, "-1": 2.74, "-2": 3.89}, "formation_energy_with_fermi_level_in_mid_gap_eV": 1.75, "growth_for_these_energies": {"favours_the_defect": "most", "chemical_potentials_from_elements_at_0_K_eV": {"Mg": -2.88}, "in_equilibrium_with": ["the phases into which the crystal would decompose, in its place", "solid MgSe from the Materials Project", "solid MgSe₂ from the Materials Project"]}, "opposite_growth": {"chemical_potentials_from_elements_at_0_K_eV": {"Mg": -2.44}, "in_equilibrium_with": ["the phases into which the crystal would decompose, in its place", "elemental Hg", "solid HgSe from the Materials Project", "solid MgSe from the Materials Project"], "adds_to_formation_energy_eV": 0.44}, "unpaired_electrons": {"+2": 0, "0": 0, "-1": 1, "-2": 0}, "capture_of_a_carrier": {"charge_before": -1, "captures": "electron", "zero_phonon_line_eV": 0.83, "relaxation_energy_eV": 0.58, "mean_phonon_energy_meV": 17, "huang_rhys_factor": 33.1, "classical_barrier_to_nonradiative_capture_eV": 0.03, "emission_peak_if_radiative_eV": null, "emission_width_at_300_K_eV": null}}, "structure": {"cell": {"a": 6.047, "c": 11.946}, "sites": [["Mg", "4d", 0, 0.5, 0.25], ["Hg", "2a", 0, 0, 0], ["Cd", "2b", 0, 0, 0.5], ["Se", "8i", 0.2481, 0.2481, 0.3686]], "relaxed_in": "r²SCAN+rVV10", "starting_structure": "a calculated one from the Alexandria database"}, "ground_state": {"method": "r²SCAN+rVV10", "program": "our DFT code", "energy_above_hull_meV_per_atom": 26, "magnetic_order": "none"}, "notes_on_the_results": {"notes": ["Aligned by the mean electrostatic potential, HSE06's valence-band top lies 0.29 eV below r²SCAN+rVV10's, and its conduction-band bottom 0.20 eV above r²SCAN+rVV10's, whose gap is 1.49 eV with the supercell's settings. These values leave out spin–orbit coupling, which narrows the ground state's gap by 0.11 eV. Unless it is said below, a deep level stays put while those edges move, so its depth changes by that edge's shift.", "The level (+2/0) takes more than one electron at once, and there the charge +1 lies at most 0.53 eV higher (which is what a free hole adds to the charge of 0), so the size of any negative U isn't known. The level (0/−1) isn't settled, since if the localised hole comes out too deep, it comes out too near the valence band. The crossing (0/−2) doesn't depend on that, and lies 0.85 eV above the valence-band top. At the level (−1/−2) the hole is localised on a single Se (one with 1 Cd, 1 Hg and 1 Mg neighbours). Its energy is taken from the orbital that it empties, in the distorted cell with that orbital filled, since r²SCAN would spread it out, and moves with the valence-band top from r²SCAN to HSE06.", "At a charge of −2, its 4 nearest Se (at first 2.56 Å away) move about 0.2 Å inwards. At a charge of 0, its 4 nearest Se (at first 2.56 Å away) move by 0.2 to 0.6 Å inwards, and two Se have formed a bond of 2.41 Å. At a charge of +2, one Se atom nearby moves 3.2 Å, into the empty site, and then has 3 Se at 2.54 to 2.63 Å. At a charge of −1 the defect has the localised hole. 69% of its orbital is on one Se. The Se's bond to Mg, of 2.53 Å, lengthens by 0.08 Å, its bond to Hg, of 2.57 Å, lengthens by 0.12 Å, and its bond to Cd, of 2.59 Å, lengthens by 0.10 Å. The Se moves 0.50 Å relative to those neighbours.", "At a charge of +4 it or the atoms near it can rearrange, but the best such structure that was found misses being stable by 0.30 eV where it comes nearest: one Se atom nearby moves 2.5 Å, into the empty site, and then has 3 Se at 2.38 to 2.42 Å.", "These energies put the crystal 26 meV per atom above its competing phases of other formulas, which is within the functional's error, so it is taken as level with them, which narrows the chemical potentials' range or fixes them.", "At a charge of −1 the defect can capture an electron from the conduction-band bottom, which frees 0.83 eV. The atoms then move, by 8.2 amu^½ Å in mass-weighted distance, and give 0.58 eV to phonons, so the emission peaks at 0.25 eV. Of that relaxation, 0.16 eV is the correction for the cell's size, mostly for the ions' polarisation beyond it. The motion and its forces are only those within the cell. By the forces that set off that motion, the phonons' mean energy is 17 meV, and so the Huang–Rhys factor is 33. That makes the band 0.24 eV wide at half its height in the cold, and 0.41 eV at 300 K. The two states' parabolas cross 0.03 eV up, which is the classical barrier to capture without light. Any error in HSE06's gap passes into these energies. Stiff modes rule the phonons' mean energy, so the Huang–Rhys factor is a lower bound. By these energies so much of what the capture frees goes to phonons that it would hardly give light, so its peak and width are only for information. In our tests in GaN, this method's emission peaks were 0.15 to 0.9 eV too low.", "These numbers aren't settled, and are only for information. Counted from the valence-band top, the runs put the level (0/−1) at 0.55 eV.", "With the Fermi level less than 0.04 eV below the conduction-band bottom its energy is below zero, so it would form until it had pushed the Fermi level back.", "The size correction reaches 2.2 eV, so the energy at a charge of +4 is less sure. At a charge of +2 it has in effect become Se on Mg's site beside a vacancy of Se. No barrier to that change was calculated, so a plain vacancy may persist, with other levels. Only the nearest neighbours are listed, so longer bonds may be left out."]}, "run_times": {"this_property": ["Our DFT code, r²SCAN single point, 2 runs (8 atoms): 9 s (75 k-points) and 14 s (200 k-points) on 4 vCPUs (AMD EPYC).", "Our DFT code, r²SCAN single point with band energies, 2 runs (8 atoms, 75 k-points): 8 s (bands at 3 k-points) and 26 s (bands at 49 k-points) on 4 vCPUs (AMD EPYC).", "Our DFT code, HSE06 single point with band energies (8 atoms, 75 k-points, bands at 1 k-point): 48 s on 16 vCPUs (AMD EPYC).", "Our DFT code, r²SCAN single point with band energies (8 atoms, 5×5×5 k-mesh, bands at 4 k-points): 7 s on 4 vCPUs (Intel Xeon 6975P-C).", "Our DFT code, r²SCAN DFPT Γ-point phonons, permittivity and Born charges with their ground state (8 atoms, 75 k-points, 7×7×7 k-mesh for the density and further k-points of its own for the field's response): 2.9 min on 4 vCPUs (Intel Xeon Platinum 8488C).", "pydefect, finite-size charge corrections, 41 runs: 2 to 3 s each on 4 vCPUs, summing to 88 s.", "Its runs, timed or not, include those on the perfect crystal, and any on an element, but not those behind its hull of competing phases."]}}